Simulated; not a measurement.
{"formula": "Tl4CrBr6", "space_group": "P4/mnc", "property": "Bader charges", "method": {"name": "r²SCAN+U+rVV10 (U = 1 eV on Cr), with Bader's analysis of the density", "program": "our DFT code", "known_error": "In our tests on over 100 crystals, our DFT code's and VASP's mean charges of an element differed by 0.01 e in the median, and by about 0.3 e at most, in perchlorates, where our DFT code's match a calculation with all the electrons."}, "notes": ["A Bader charge is not an oxidation state: in a salt it's usually smaller, and in an alloy it also counts how the atoms share the space.", "Our own script averages the atoms' charges, and gives any maximum of the density on a bond between two like atoms of a non-metal or metalloid to those atoms.", "The values leave out spin–orbit coupling.", "The remaining notes are on the crystal's structure and ground state.", "In our tests on five chlorides and bromides, the gap in r²SCAN with a U was up to 1.5 eV too narrow.", "r²SCAN+U+rVV10 can choose the wrong magnetic order, or give one to a crystal that really has none."], "caution": "The crystal's structure or ground state is in some doubt; see the notes after the results.", "structure": {"cell": {"a": 8.595, "c": 9.099}, "sites": [["Tl", "8g", 0.1445, 0.6445, 0.25], ["Cr", "2a", 0, 0, 0], ["Br", "4e", 0, 0, 0.2785], ["Br", "8h", 0.1389, 0.2957, 0]], "relaxed_in": "r²SCAN+U+rVV10 (U = 1 eV on Cr)", "starting_structure": "a calculated one from the Alexandria database"}, "values": {"mean_charges_e": {"Tl": 0.67, "Cr": 1.28, "Br": -0.66}, "mean_basin_volumes_Å3": {"Tl": 29.4, "Cr": 12.6, "Br": 34.3}}, "ground_state": {"method": "r²SCAN+U+rVV10", "program": "our DFT code", "energy_above_hull_meV_per_atom": 0, "magnetic_order": "antiferromagnetic", "kind_of_order_is_decided_in_this_method": false}, "notes_on_the_results": {"notes": ["The remaining notes are on the crystal's structure and ground state.", "The magnetic order is undecided, since the lowest states are too close to rank with confidence. The spins lie 7.6 Å or more apart and hardly couple, so they would be paramagnetic at all but the lowest temperatures.", "The gap depends on the order: in r²SCAN+U+rVV10 and on the same k-points, another state, with a net moment of 4.0 μB per formula unit, has a gap that is 0.23 eV narrower."]}, "run_times": {"this_property": ["Our DFT code, r²SCAN+U+rVV10 single point with Bader charges (22 atoms, 54 k-points, spin-polarised): 21 s on 16 vCPUs (AMD EPYC)."]}}